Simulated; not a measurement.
{"series": "Interstitial O at the perfect screw dislocation (glide set) in diamond-cubic elements", "what_changes": "the host", "about": "These values are gathered from the members' own records, and the series may have further members that aren't given here. A pair of members is compared in the methods that have both. The methods disagree on it if two put it in opposite orders, each by more than any stated margin, and it's otherwise too close to tell if one is within that margin. Signs are counted likewise. A percentage is null where the mean size is within the margin. Agreement between methods doesn't show that they're right.", "quantities": [{"quantity": "the binding energy at the best place found, with the Fermi level at mid-gap unless a note says otherwise, in eV (positive for attraction)", "methods_and_checks": ["Plane-wave PAW DFT, on periodic arrays of dislocations 1 to 4 nm apart. r²SCAN relaxed the structures, and the other methods are single points. This kind of calculation missed its small check against measurements. In Si, r²SCAN binds neutral O 44% and neutral B 90% more strongly than measured, and neutral Au 53% more weakly, though measurements average over sites. A weaker check of sites, mostly against images of nitride alloys, passed with 9 of 10: in eight cases in GaN, AlN and diamond (four from one experiment) r²SCAN puts the solute on the observed side of the core, as its size alone would, and in GaN it picks the dislocation that gathers more Al, but not the one that gathers more Mg. Binding energies in other hosts, and the charge levels, are unchecked."], "members": [{"member": "Si", "note": "Its record lists doubts.", "r²SCAN": 1.35, "HSE06": 1.35, "dielectric-dependent r²SCAN hybrid": 1.38}, {"member": "Ge", "note": "Its Fermi level is 48% of the way up the gap. In r²SCAN the clean cell would itself take up charge at that Fermi level, so the neutral line isn't the true reference there. Its record lists other doubts.", "r²SCAN": 1.28, "HSE06": 1.31, "dielectric-dependent r²SCAN hybrid": 1.31}], "agreement": {"margin": 0.03, "all methods": {"on_each_member's_sign": {"agree": 2, "disagree": 0}, "on_each_pair's_order": {"agree": 1, "disagree": 0}}, "HSE06 against r²SCAN": {"on_each_member's_sign": {"agree": 2, "disagree": 0}, "on_each_pair's_order": {"agree": 1, "disagree": 0}, "mean_difference": 0.015, "mean_absolute_difference_as_percent_of_the_mean_size": 1.1, "mean_absolute_difference_in_changes_between_members_as_percent_of_their_mean_size": 42.9}, "dielectric-dependent r²SCAN hybrid against r²SCAN": {"on_each_member's_sign": {"agree": 2, "disagree": 0}, "on_each_pair's_order": {"agree": 1, "disagree": 0}, "mean_difference": 0.03, "mean_absolute_difference_as_percent_of_the_mean_size": 2.3, "mean_absolute_difference_in_changes_between_members_as_percent_of_their_mean_size": 0.0}}}]}